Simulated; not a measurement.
{"formula": "Ca5Pb3", "space_group": "P6_3/mcm", "property": "relaxed structure and formation energy", "method": {"name": "r²SCAN", "program": "our DFT code", "known_error": "On alloys and other crystals with few anions or none in our tests, it missed measured formation enthalpies by 0.05 eV per atom and volumes by 1.5% on average. Its competing phases and elements may have used any of our builds. Put on one zero, their energies agreed within 0.13 meV per atom in nine of ten, but about one magnetic run in fifty ended in another state."}, "notes": ["A learned potential took the relaxation's first steps, and DFT finished it. No distortion of lower symmetry was looked for, except any that an order of spins or orbitals brings, so the crystal may be unstable against one.", "The hull is built from a list of measured and predicted phases of these elements, in the same method. Most of those were relaxed by a learned potential and then loosely by DFT, which in a few left the potential's cell as it was.", "Without spin–orbit coupling, which lowers free atoms of Tl, Pb, Bi and Po, the cohesive energy is too high.", "The states at the Fermi level are averaged over about 0.1 eV.", "A label such as Ca1 counts that element's sites, in the structure's order.", "The formation energy is relative to fcc Ca and fcc Pb.", "A real form can lie above another if it is made at high pressure or temperature. DFT can also misrank two forms, as r²SCAN puts rutile above anatase, and hcp Co above bcc."], "values": {"formation_energy_eV_per_atom": -0.676, "energy_above_hull_meV_per_atom": 25, "cohesive_energy_eV_per_atom": 3.04, "band_gap_eV": 0.0, "states_at_fermi_level_per_eV_per_atom": 0.73, "unenhanced_sommerfeld_coefficient_mJ_per_K2_per_mol_of_atoms": 1.72, "density_g_per_cm3": 5.15, "volume_Å3_per_atom": 33.15, "magnetic_order": "none", "formation_energy_with_spin_orbit_eV_per_atom": -0.712, "band_gap_with_spin_orbit_eV": 0.0, "states_at_fermi_level_with_spin_orbit_per_eV_per_atom": 0.78, "dimensions_of_bonding": 3, "is_polar": false, "nearest_neighbours_Å": {"Ca–Pb": 3.22}, "neighbours": {"Ca1": "6 Pb at 3.40 Å and 8 Ca (2 at 3.45 and 6 at 3.87 Å)", "Ca2": "5 Pb (2 at 3.22, 1 at 3.24 and 2 at 3.61 Å) and 4 Ca at 3.87 Å", "Pb": "9 Ca at 3.22 to 3.61 Å"}, "lowest_mixture_of_other_formulas": [{"formula": "Ca2Pb", "space_group": "Pnma", "share_of_atoms": 0.75, "formation_energy_eV_per_atom": -0.717, "structure_is_from": "the Materials Project"}, {"formula": "CaPb", "space_group": "P4/mmm", "share_of_atoms": 0.25, "formation_energy_eV_per_atom": -0.656, "structure_is_from": "the Materials Project"}], "energy_above_that_mixture_meV_per_atom": 25}, "structure": {"cell": {"a": 9.417, "c": 6.907}, "sites": [["Ca", "4d", "1/3", "2/3", 0], ["Ca", "6g", 0.2715, 0, 0.25], ["Pb", "6g", 0.6159, 0, 0.25]], "relaxed_in": "r²SCAN", "before_relaxation": {"source": "a calculated one from the Materials Project", "space_group": "P6_3/mcm", "cell": {"a": 9.425, "c": 6.928}, "sites": [["Ca", "4d", "1/3", "2/3", 0], ["Ca", "6g", 0.2722, 0, 0.25], ["Pb", "6g", 0.6154, 0, 0.25]]}}, "notes_on_the_results": {"notes": ["The values with spin–orbit coupling rest on a further run, with no atom moved. All the others leave it out. In our tests on six compounds, our DFT code and VASP differed by 0.01 eV per atom on average in the coupling's effect on the formation energy. The coupling's change in the states at the Fermi level is only rough, above all near a band's edge, since its tetrahedra aren't corrected for the bands' curvature.", "Another structure of this formula, one built by analogy with a form of Ca₅Sn₃, in space group I4/mcm, lies 10 meV per atom below the crystal. That structure has a formation energy of −0.686 eV per atom and 33.0 Å³ per atom, and is listed with 16 atoms in its primitive cell. On its own mesh of k-points, that structure's gap is zero in r²SCAN.", "The relaxed crystal is itself among the listed phases, one from the Materials Project, and the Materials Project or the COD lists a sample in its space group.", "No lower state came from starting with parallel or opposed spins. The first, coarse run had moments, which died in the relaxation."]}, "run_times": {"relaxation_and_ground_state": ["Our DFT code, r²SCAN single point, 7 runs (16 atoms): from 14 s (80 k-points, light settings) to 37 s (80 k-points, spin-polarised, light settings) on 4 vCPUs (AMD EPYC), summing to 3.0 min.", "Our DFT code, r²SCAN single point, 4 runs (spin-polarised, light settings): from 19 s (16 atoms, 80 k-points) to 31 s (32 atoms, 40 k-points) on 16 vCPUs (AMD EPYC), summing to 97 s.", "Our DFT code, r²SCAN relaxation, 2 runs (16 atoms, 96 k-points, spin-polarised, 3 steps): 35 to 38 s each on 16 vCPUs (AMD EPYC).", "Our DFT code, r²SCAN single point with band energies (16 atoms, 150 k-points, bands at 68 k-points): 24 s on 16 vCPUs (AMD EPYC).", "Our DFT code, r²SCAN single point with density of states (16 atoms, 45 k-points, 360-point k-mesh for the density of states): 15 s on 16 vCPUs (AMD EPYC).", "Our DFT code, r²SCAN+SOC single point with density of states (16 atoms, 45 k-points, 360-point k-mesh for the density of states): 36 s on 16 vCPUs (AMD EPYC).", "Together these used 78 vCPU-minutes."]}}